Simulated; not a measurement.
{"formula": "SrCoPdGe2", "space_group": "I-4m2", "property": "relaxed structure and formation energy", "method": {"name": "r²SCAN", "program": "dft", "known_error": "On magnetic metals in our tests, it missed measured formation enthalpies by 0.08 eV per atom and volumes by 2% on average. Its competing phases and elements may have used any of our builds. Put on one zero, their energies agreed within 0.13 meV per atom in nine of ten, but about one magnetic run in fifty ended in another state."}, "notes": ["A learned potential took the relaxation's first steps, and DFT finished it. No distortion of lower symmetry was looked for, except any that an order of spins or orbitals brings, so the crystal may be unstable against one.", "The hull is built from a list of measured and predicted phases of these elements, in the same method. Most of those were relaxed by a learned potential and then loosely by DFT, which in a few left the potential's cell as it was.", "In our tests the cohesive energies of 22 transition metals missed by 0.4 eV per atom on average, and a compound carries its elements' errors in proportion.", "The states at the Fermi level are averaged over about 0.1 eV.", "Our list of phases has no other structure of this formula, so none was compared.", "r²SCAN puts the magnetic metals Cr, Fe and Co too low in energy beside many of their compounds, so one that has been made can seem unstable, most of all where that element is among its competing phases. In our tests, the formation energies of CoSb, Co₂P, Zr₂Co, HfCo₂, FeGe, FeSi and Cr₃Si lay about 0.1 to 0.2 eV per atom above measured ones, but those of Pt's alloys with Cr or Fe (CrPt₃, FePt, FePt₃ and Fe₃Pt) lay about as far below.", "r²SCAN can give a metal moments that are too large, or that the real one lacks, and can choose the wrong order."], "structure": {"cell": {"a": 4.25, "c": 10.505}, "sites": [["Sr", "2a", 0, 0, 0], ["Co", "2c", 0, 0.5, 0.25], ["Pd", "2d", 0, 0.5, 0.75], ["Ge", "4e", 0, 0, 0.3665]], "relaxed_in": "r²SCAN", "before_relaxation": {"source": "a calculated one from the Alexandria database", "space_group": "I-4m2", "cell": {"a": 4.259, "c": 10.556}, "sites": [["Sr", "2a", 0, 0, 0], ["Co", "2c", 0, 0.5, 0.25], ["Pd", "2d", 0, 0.5, 0.75], ["Ge", "4e", 0, 0, 0.3675]]}}, "values": {"formation_energy_eV_per_atom": -0.532, "energy_above_hull_meV_per_atom": 26, "cohesive_energy_eV_per_atom": 4.21, "band_gap_eV": 0.0, "states_at_fermi_level_per_eV_per_atom": 0.36, "unenhanced_sommerfeld_coefficient_mJ_per_K2_per_mol_of_atoms": 0.86, "density_g_per_cm3": 6.97, "volume_Å3_per_atom": 18.98, "magnetic_order": "antiferromagnetic", "kind_of_order_is_decided_in_this_method": true, "net_moment_μB_per_formula_unit": 0.0, "dimensions_of_bonding": 3, "is_polar": false, "nearest_neighbours_Å": {"Co–Ge": 2.45, "Pd–Ge": 2.45, "Sr–Ge": 3.32}, "neighbours": {"Sr": "8 Ge at 3.32 Å, 4 Co at 3.38 Å and 4 Pd at 3.38 Å [2 more Ge at 3.85 Å]", "Co": "4 Ge at 2.45 Å, 4 Pd at 3.01 Å and 4 Sr at 3.38 Å", "Pd": "4 Ge at 2.45 Å, 4 Co at 3.01 Å and 4 Sr at 3.38 Å", "Ge": "2 Co at 2.45 Å, 2 Pd at 2.45 Å, 1 Ge at 2.81 Å and 4 Sr at 3.32 Å [1 more Sr at 3.85 Å]"}, "lowest_mixture_of_other_formulas": [{"formula": "Sr2PdGe3", "space_group": "Fmmm", "share_of_atoms": 0.4, "formation_energy_eV_per_atom": -0.753, "structure_is_from": "Alexandria"}, {"formula": "SrPd2Ge2", "space_group": "I4/mmm", "share_of_atoms": 0.333, "formation_energy_eV_per_atom": -0.731, "structure_is_from": "the Materials Project"}, {"formula": "CoGe", "space_group": "Pnma", "share_of_atoms": 0.133, "formation_energy_eV_per_atom": -0.104, "structure_is_by_analogy": true}, {"formula": "Co", "share_of_atoms": 0.133}], "energy_above_that_mixture_meV_per_atom": 26}, "notes_on_the_results": {"notes": ["The formation energy is relative to fcc Sr (ferromagnetic in r²SCAN, unlike the real metal; the moments lower that metal by about 8 meV per Sr atom), ferromagnetic fcc Co (lower in r²SCAN than its usual form), fcc Pd (ferromagnetic in r²SCAN, unlike the real metal; the moments lower that metal by about 10 meV per Pd atom) and diamond Ge."]}, "run_times": {"relaxation_and_ground_state": ["The learned potential PET-OMat, first guess at the structure, which DFT may not use (5 atoms): 9 s on 4 vCPUs (AMD EPYC).", "r²SCAN single point, 6 runs: from 9 s (5 atoms, 512 k-points, light settings) to 40 s (10 atoms, 256 k-points, spin-polarised, light settings) on 4 vCPUs (AMD EPYC), summing to 2.3 min.", "r²SCAN single point, 3 runs (10 atoms, spin-polarised): from 18 s (448 k-points) to 26 s (256 k-points, light settings) on 16 vCPUs (AMD EPYC), summing to 66 s.", "r²SCAN relaxation (5 atoms, 400 k-points, spin-polarised, 5 steps): 27 s on 4 vCPUs (AMD EPYC).", "r²SCAN relaxation (10 atoms, 192 k-points, spin-polarised, 5 steps): 19 s on 16 vCPUs (AMD EPYC).", "r²SCAN single point with band energies (10 atoms, 448 k-points, bands at 207 k-points, spin-polarised): 47 s on 16 vCPUs (AMD EPYC).", "Together these used 47 vCPU-minutes."]}}